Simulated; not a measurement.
{"formula": "HfZrCuGe4", "space_group": "Cmcm", "property": "Bader charges", "method": {"name": "r²SCAN, with Bader's analysis of the density", "program": "our DFT code", "known_error": "In our tests on over 100 crystals, our DFT code's and VASP's mean charges of an element differed by 0.01 e in the median, and by about 0.3 e at most, in perchlorates, where our DFT code's match a calculation with all the electrons."}, "notes": ["Sites are numbered by element in the order of the structure's list, and are given only where an element's atoms differ by 0.05 e or more.", "A Bader charge is not an oxidation state: in a salt it's usually smaller, and in an alloy it also counts how the atoms share the space.", "Our own script averages the atoms' charges, and gives any maximum of the density on a bond between two like atoms of a non-metal or metalloid to those atoms.", "Electrons between the atoms, as in an electride, count as an atom's unless the density has a maximum there.", "The values leave out spin–orbit coupling."], "structure": {"cell": {"a": 3.785, "b": 33.443, "c": 3.765}, "sites": [["Hf", "4c", 0, 0.0474, 0.25], ["Zr", "4c", 0, 0.3228, 0.25], ["Cu", "4c", 0, 0.7499, 0.25], ["Ge", "4c", 0, 0.2031, 0.25], ["Ge", "4c", 0, 0.4731, 0.25], ["Ge", "4c", 0, 0.6123, 0.25], ["Ge", "4c", 0, 0.8874, 0.25]], "relaxed_in": "r²SCAN", "starting_structure": "a calculated one, made by putting other elements into a structure from the Materials Project or the Crystallography Open Database and relaxing it with the learned potential PET-OMat"}, "values": {"mean_charges_e": {"Hf": 1.51, "Zr": 1.52, "Cu": -0.16, "Ge": -0.72}, "charges_of_unlike_sites_e": {"Ge1": -0.79, "Ge2": -0.93, "Ge3": -0.57, "Ge4": -0.57}, "mean_basin_volumes_Å3": {"Hf": 14.3, "Zr": 14.2, "Cu": 12.8, "Ge": 19.5}}, "ground_state": {"method": "r²SCAN", "program": "our DFT code", "energy_above_hull_meV_per_atom": 2, "magnetic_order": "none"}, "run_times": {"this_property": ["Our DFT code, r²SCAN single point with Bader charges (14 atoms, 400 k-points): 29 s on 16 vCPUs (AMD EPYC)."]}}